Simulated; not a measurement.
{"formula": "RbAg2Sc3Te6", "space_group": "C2/m", "property": "relaxed structure and formation energy", "method": {"name": "r²SCAN+rVV10", "program": "dft"}, "notes": ["A learned potential took the relaxation's first steps, and DFT finished it. No distortion of lower symmetry was looked for, except any that an order of spins or orbitals brings, so the crystal may be unstable against one.", "The values with spin–orbit coupling rest on a further run, with no atom moved. All the others leave it out.", "The hull is built from a list of measured and predicted phases of these elements, in the same method. Most of those were relaxed by a learned potential and then loosely by DFT, which in a few left the potential's cell as it was.", "In our tests the cohesive energies of 22 transition metals missed by 0.4 eV per atom on average, and a compound carries its elements' errors in proportion.", "A label such as Sc1 counts that element's sites, in the structure's order.", "The formation energy is relative to bcc Rb, fcc Ag, hcp Sc (ferromagnetic in r²SCAN+rVV10, unlike the real metal; the moments lower that metal by about 40 meV per Sc atom) and trigonal Te.", "Our list of phases has no other structure of this formula, so none was compared.", "r²SCAN+rVV10 puts Cu's and Ag's filled d levels too high, so such a compound's gap is typically 0.6 to 1.1 eV too narrow, and can close.", "With spin–orbit coupling a gap in r²SCAN+rVV10 is usually too narrow, so it needn't be nearer the real one than the gap without."], "caution": "Some of these results are doubtful; see the notes after them.", "values": {"formation_energy_eV_per_atom": -1.115, "energy_above_hull_meV_per_atom": 11, "cohesive_energy_eV_per_atom": 4.02, "band_gap_eV": 0.54, "gap_is_direct": false, "least_direct_gap_eV": 0.87, "density_g_per_cm3": 5.4, "volume_Å3_per_atom": 30.78, "magnetic_order": "none", "formation_energy_with_spin_orbit_eV_per_atom": -1.107, "band_gap_with_spin_orbit_eV": 0.37, "least_direct_gap_with_spin_orbit_eV": 0.76, "dimensions_of_bonding": 3, "is_polar": false, "nearest_neighbours_Å": {"Ag–Te": 2.77, "Sc–Te": 2.86, "Rb–Te": 3.84}, "neighbours": {"Rb": "10 Te (4 at 3.84, 4 at 4.31 and 2 at 4.50 Å) and 2 Rb at 4.20 Å", "Ag": "4 Te (1 at 2.77, 1 at 2.80 and 2 at 2.96 Å), 2 Ag at 2.78 Å and 1 Sc at 2.97 Å [AgTe₄ tetrahedron, angles 90 to 122°]", "Sc1": "6 Te (2 at 2.86 and 4 at 2.93 Å) [ScTe₆ octahedron]", "Sc2": "6 Te at 2.90 to 3.00 Å and 1 Ag at 2.97 Å [ScTe₆ octahedron, angles 85 to 97°]", "Te1": "4 Sc (1 at 2.86, 1 at 2.90 and 2 at 2.91 Å) and 1 Rb at 4.50 Å", "Te2": "3 Ag (1 at 2.80 and 2 at 2.96 Å), 2 Sc at 3.00 Å and 2 Rb at 3.84 Å", "Te3": "1 Ag at 2.77 Å, 3 Sc (2 at 2.93 and 1 at 2.95 Å) and 2 Rb at 4.31 Å"}, "lowest_mixture_of_other_formulas": [{"formula": "RbSc5Te8", "space_group": "C2/m", "share_of_atoms": 0.7, "formation_energy_eV_per_atom": -1.468, "structure_is_from": "the Materials Project"}, {"formula": "RbAg5Te3", "space_group": "P4_2/mnm", "share_of_atoms": 0.3, "formation_energy_eV_per_atom": -0.328, "structure_is_by_analogy": true}], "energy_above_that_mixture_meV_per_atom": 11}, "structure": {"cell": {"a": 17.588, "b": 4.198, "c": 10.758, "beta": 111.56}, "sites": [["Rb", "2a", 0, 0, 0], ["Ag", "4i", 0.2873, 0, 0.0856], ["Sc", "2c", 0, 0, 0.5], ["Sc", "4i", 0.2862, 0, 0.3605], ["Te", "4i", 0.146, 0, 0.4417], ["Te", "4i", 0.3054, 0, 0.8374], ["Te", "4i", 0.4364, 0, 0.2981]], "relaxed_in": "r²SCAN+rVV10", "before_relaxation": {"source": "a calculated one, made by putting other elements into a structure from the Materials Project or the Crystallography Open Database and relaxing it with the learned potential PET-OMat", "space_group": "C2/m", "cell": {"a": 17.746, "b": 4.261, "c": 10.873, "beta": 111.59}, "sites": [["Rb", "2a", 0, 0, 0], ["Ag", "4i", 0.2885, 0, 0.0863], ["Sc", "2c", 0, 0, 0.5], ["Sc", "4i", 0.2866, 0, 0.3607], ["Te", "4i", 0.1467, 0, 0.4429], ["Te", "4i", 0.3035, 0, 0.8365], ["Te", "4i", 0.4362, 0, 0.3012]]}}, "notes_on_the_results": {"notes": ["With a gap as narrow as this crystal's, r²SCAN+rVV10 can put the wrong valley lowest, as it does in Ge.", "Through its 4 Te, Ag shares a face with 1 Sc, edges with 2 Ag, and corners with 2 Ag (Ag–Te–Ag 90°) and 6 Sc. Through its 6 Te, Sc1 shares edges with 6 Sc, and corners with 4 Ag and 2 Sc (Sc–Te–Sc 176°). Through its 6 Te, Sc2 shares a face with 1 Ag, edges with 6 Sc, and corners with 4 Ag and 1 Sc (Sc–Te–Sc 176°). That count leaves out Rb.", "No moments survive from a start with parallel spins.", "The band gap is indirect, from Γ to the zone-boundary point k = (0.5, 0.5, 0). The least direct gap lies at a point near k = (0.25, 0, 0.19). Here k is in the reciprocal axes of the conventional cell."], "on_the_method": {"known_error": "On compounds with a large volume per atom in our tests, it missed measured formation enthalpies by 0.06 eV per atom and volumes by 1.7% on average. Its competing phases and elements may have used any of our builds. Put on one zero, their energies agreed within 0.13 meV per atom in nine of ten, but about one magnetic run in fifty ended in another state."}}, "run_times": {"relaxation_and_ground_state": ["r²SCAN+rVV10 single point, 2 runs (12 atoms, 36 k-points): 24 s and 40 s (spin-polarised) on 4 vCPUs (Intel Xeon).", "r²SCAN+rVV10 single point, 2 runs (12 atoms): 8 s (108 k-points) and 15 s (160 k-points) on 16 vCPUs (Intel Xeon).", "r²SCAN+rVV10 relaxation (12 atoms, 60 k-points, 5 steps): 21 s on 16 vCPUs (Intel Xeon).", "r²SCAN+rVV10 single point with band energies, 3 runs (12 atoms, 60 k-points): from 13 s (bands at 22 k-points) to 27 s (bands at 115 k-points) on 16 vCPUs (Intel Xeon), summing to 55 s.", "r²SCAN+rVV10+SOC single point with band energies, 2 runs (12 atoms, 36 k-points): 21 s (bands at 12 k-points) and 33 s (with a search for the band edges over many further k-points) on 16 vCPUs (Intel Xeon).", "Together these used 45 vCPU-minutes."]}}